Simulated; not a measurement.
{"formula": "Y4IrAl", "space_group": "F-43m", "property": "optical response and colour of a metal", "method": {"name": "r²SCAN", "program": "dft", "known_error": "In our tests on 21 metals, its reflectance near 633 nm missed the measured one by 4 percentage points in the median, but by 19 to 28 in copper, TiN and AuAl₂, and in an earlier test by 38 in VN."}, "notes": ["The spectrum is that of independent particles, without local fields or spin–orbit coupling. The free electrons' damping isn't calculated, but taken as 0.1 eV. The transitions between bands are smeared by 0.1 eV, and their lifetimes, which would smooth peaks and dips, are left out.", "A reflectance is a flat surface's at normal incidence, and the colour is that of its mirror reflection in daylight. They and ε are means over polarisations. The film is free-standing and has that mean ε, and the sunlight is AM1.5G. The sphere is far smaller than the wavelength, and a value for a range is a mean over photon energy. The dip is the lowest clear local minimum from 390 to 750 nm, and its place is only rough.", "The lowest plasmon is taken as the first energy at which ε₁ rises through zero with an ε₂ under 2, or under 5 if that zero is sharp. The strongest peak of energy loss can lie far higher. Over 8 eV ε₁ often grazes zero, so the plasmon can be many eV wide, and another zero could have counted. Its energy hasn't been tested against measurement."], "structure": {"cell": {"a": 13.536}, "sites": [["Y", "16e", 0.1008, 0.1008, 0.1008], ["Y", "24f", 0.3108, 0, 0], ["Y", "24g", 0.5558, 0.25, 0.25], ["Ir", "16e", 0.891, 0.891, 0.891], ["Al", "16e", 0.3275, 0.3275, 0.3275]], "relaxed_in": "r²SCAN", "starting_structure": "a calculated one from the Alexandria database"}, "values": {"unscreened_plasma_energy_of_free_electrons_eV": 1.25, "lowest_plasmon_eV": 12.61, "interband_onset_eV": null, "reflectance_percent": {"450 nm": 56, "550 nm": 52, "633 nm": 45, "650 nm": 45}, "permittivity_at_633_nm": {"ε1": 4.9, "ε2": 15}, "dip_in_reflectance": {"wavelength_nm": 650, "reflectance_percent": 44}, "interband_ε2": {"0.5 eV": 87, "0.75 eV": 47, "1 eV": 41, "1.25 eV": 32, "1.5 eV": 21, "2 eV": 16, "3 eV": 12, "5 eV": 8.1}, "colour_CIELAB": {"L*": 77, "a*": -3, "b*": -4, "C*": 5}, "sunlight_absorbed_by_an_opaque_piece_percent": 43, "daylight_through_a_10_nm_film_percent": 23, "absorption_of_a_small_sphere_in_water_um2_per_um3": {"400 to 700 nm": 16, "700 to 1350 nm": 6.1}, "mean_interband_ε2_from_800_to_2500_nm": 42}, "ground_state": {"method": "r²SCAN", "program": "dft", "energy_above_hull_meV_per_atom": 0, "magnetic_order": "none"}, "notes_on_the_results": {"notes": ["The mean ε₁ first rises through zero at 0.81 eV, but with an ε₂ of 43 that is too damped to count as a plasmon. The lowest zero that is sharp, or has little loss, is the plasmon at 12.61 eV.", "Up to 8 eV, the mean ε₂ of the transitions between bands has a local peak of 20 at 2.3 eV. It is already over 1 at 0.3 eV, the lowest energy that is looked at, so no onset is given. A clear window, in which it stays under 1 just above the plasmon, is looked for only where the plasmon lies under 5 eV.", "Between 0.5 and 5 eV, a small sphere of it in water absorbs with its most prominent peak at 1.80 eV, where its cross-section for each volume is 12 μm² per μm³ and ε is 0.45 + 14i. By 5 eV that cross-section has risen further, to 66. The sphere's plasmon needs ε₁ near −3.5 and a small ε₂."]}, "run_times": {"this_property": ["r²SCAN single point with independent-particle optics (24 atoms, 5×5×5 k-mesh, 399 bands, k·p interpolation between the k-points): 5.9 min on 4 vCPUs (Intel Xeon)."]}}